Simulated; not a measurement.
{"formula": "Rb2Y2US6", "space_group": "C2/m", "property": "altermagnetism and spin splitting", "method": {"name": "r²SCAN+rVV10", "program": "dft", "known_error": "Its classing of a given order agreed with a second analysis for all 137 antiferromagnets in our tests, so it is as sure as the calculated order and structure."}, "notes": ["These values belong to the calculated collinear order, which may well not be the real one, and another order would have others.", "The values leave out spin–orbit coupling.", "The remaining notes are on the crystal's structure and ground state.", "A partly filled 5f shell has several states in r²SCAN, and a calculation can end in one that is up to 0.1 eV per atom above the lowest, with another gap and another ranking of the magnetic orders.", "The moments on uranium are the spins alone, without the orbital moment, which opposes the spin and is usually as large or larger. The real moments on uranium, and their order, may be quite different, or they may vanish.", "r²SCAN puts the filled 5f levels of uranium too high and the empty ones too low, so the real gap may be much wider than r²SCAN's.", "With spin–orbit coupling a gap in r²SCAN+rVV10 is usually too narrow, so it needn't be nearer the real one than the gap without.", "r²SCAN+rVV10 can choose the wrong magnetic order, or give one to a crystal that really has none."], "caution": "The crystal's structure or ground state is in some doubt; see the notes after the results.", "structure": {"cell": {"a": 6.949, "b": 12.067, "c": 8.085, "beta": 106.91}, "sites": [["Rb", "4g", 0, 0.1683, 0], ["Y", "4h", 0, 0.3335, 0.5], ["U", "2c", 0, 0, 0.5], ["S", "4i", 0.265, 0, 0.3114], ["S", "8j", 0.228, 0.166, 0.689]], "relaxed_in": "r²SCAN+rVV10", "starting_structure": "a calculated one from the Alexandria database"}, "values": {"is_altermagnet": false, "largest_spin_moment_within_a_sphere_μB": 1.9}, "ground_state": {"method": "r²SCAN+rVV10", "program": "dft", "energy_above_hull_meV_per_atom": 7, "magnetic_order": "antiferromagnetic"}, "notes_on_the_results": {"notes": ["In the calculated order, spins are opposed in 2/3 of the U–U pairs at 6.96 Å and in none at 8.09 Å. The real crystal's pattern can be another.", "It isn't an altermagnet, since a translation takes one spin's atoms to the other's, which makes the two spins' bands the same at every k-point. None of the orders that were searched is one.", "The remaining notes are on the crystal's structure and ground state.", "In its magnetic order, a distortion strains the crystal by up to 0.3%, which is averaged out in the structure that is given."]}}